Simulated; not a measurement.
{"material": "amorphous Hf₀.₇Ga₀.₃O₁.₈₅ on In₂AsP", "family": "amorphous insulators on silicon, germanium and other cubic channels", "design": {"channel": "In2AsP", "host": "Hf", "guest": "Ga", "share": 0.3, "nitrogen": 0}, "what": "one periodic stack of amorphous Hf₀.₇Ga₀.₃O₁.₈₅ and In₂AsP(001), with two interfaces", "formula": "Ga16Hf37In48As20O110P20", "method": "A stack is periodic, with two abrupt interfaces on In₂AsP(001), and has no native oxide, interlayer, hydrogen or fixed charge. Both of the channel's faces end in In. The insulator has just enough extra anions to take the electrons of the faces' cut bonds. The channel is an unstrained, ordered cell of eight atoms, and not a random alloy. The insulator was melted and quenched between the faces by the learned potential PET-MAD, with every mass set to 25 u, under restraints that keep the channel whole, its back bonds free of anions, the anions apart and the film unpolarised. Then r²SCAN relaxed it for up to about eight steps at one k-point, with the channel's inner planes held, and lined up the two sides by the potentials at their atoms. The insulator's edges are medians over 6 cells of the glass alone, which PET-MAD quenched and r²SCAN relaxed. They are from PBE0 with 1/ε∞ of exact exchange, in one snapshot of PET-MAD's zero-point and 300 K vibrations. The channel's edges are HSE06's at r²SCAN's lattice, with the valence edge raised as spin–orbit coupling raises r²SCAN's. The code is our DFT code, but for the channel's lattice and spin–orbit shift and the glass's ε∞, which are VASP's.", "check_against_measurements": {"summary": "This method failed its check, against internal photoemission from one group on 12 channels and photoemission from seven groups on silicon. Between channels, a change in the insulator's conduction edge over the channel's valence edge was 0.68 eV off (root mean square), where 0.5 was allowed and predicting no change gives 0.70. A change of insulator was 0.69 eV off for electrons, against 0.64, and 0.87 for holes, against 0.92. Without silica, both were about twice as far off as predicting no change. Against internal photoemission, the conduction edges of insulators other than silica lay 0.5 eV too low on silicon, on average, and 0.5 eV too high on germanium. Barriers for holes were 0.7 eV too high on average, and Al₂O₃'s and HfO₂'s on silicon 0.9 to 2.3 eV too high. Nine of the alloy channels weren't compared, SiGe among them. The channel's gap, which the barrier for electrons subtracts, is unchecked, as are the density, the permittivity and the bonds.", "properties": {}}, "caveats": ["The potential feels no long-range field, and it sets where the ions near the interface end up, and so the interface's dipole. Melting eight pairs again in r²SCAN moved their mean barriers by up to 0.7 eV, and the standard errors leave that out.", "A stack has a gap if r²SCAN gives it over 0.3 eV at its one k-point. The others are averaged in, and the mean is unsound if they are the majority.", "By our own rule, a cell is partly crystallised if its cations' strongest Bragg peak is over half a perfect crystal's. Glassy ones have 0.15 to 0.4 of it, and some lie between.", "The hybrid's gaps of these glasses can miss those of real films by about 2 eV either way. Silica's is 9.9 eV against a measured 8.9 (Afanas'ev and Stesmans, 2000)."], "this_stack": {"electron_barrier_ev": 2.604, "hole_barrier_ev": 2.621, "r2scan_gap_at_one_k_point_ev": 1.075}, "mean_of_all_stacks": {"electron_barrier_ev": 2.627, "hole_barrier_ev": 2.598, "percent_with_a_gap": 100.0}, "partly_crystallised": false, "strongest_bragg_peak_of_the_cations": 0.173, "mean_atom_of_the_channel_faces": {"bonds_to_insulator_anions": 2.5, "bonds_to_insulator_cations": 0.188, "bonds_along_the_face": 0.0, "share_with_under_four_bonds": 0.0}, "largest_force_left_ev_angstrom": 0.037, "quench_ps": 14.1, "structure_from_learned_potential": {"lattice_angstrom": [[12.012, 0.0, 0.0], [0.0, 12.012, 0.0], [0.0, 0.0, 31.574]], "sites_fractional": [["In", 0.0134, 0.0017, 0.4824], ["In", 0.2278, 0.259, 0.4947], ["In", 0.0179, 0.499, 0.4741], ["In", 0.2546, 0.7599, 0.4751], ["In", 0.5116, 0.9863, 0.4791], ["In", 0.742, 0.2434, 0.46], ["In", 0.485, 0.4765, 0.4738], ["In", 0.7771, 0.7686, 0.4852], ["P", 0.1325, 0.3667, 0.4288], ["As", 0.3711, 0.1285, 0.4389], ["P", 0.1286, 0.8817, 0.4301], ["As", 0.3794, 0.6268, 0.4285], ["P", 0.6187, 0.3792, 0.4228], ["As", 0.8916, 0.1202, 0.4265], ["P", 0.638, 0.8676, 0.4318], ["As", 0.8812, 0.6303, 0.4316], ["In", 0.01, 0.2526, 0.3798], ["In", 0.2523, 0.0089, 0.3835], ["In", 0.0074, 0.753, 0.3818], ["In", 0.246, 0.4997, 0.3815], ["In", 0.4933, 0.2395, 0.3815], ["In", 0.7478, 0.9993, 0.3822], ["In", 0.5113, 0.7525, 0.3821], ["In", 0.7511, 0.5093, 0.3808], ["P", 0.125, 0.125, 0.3329], ["As", 0.375, 0.375, 0.3329], ["P", 0.125, 0.625, 0.3329], ["As", 0.375, 0.875, 0.3329], ["P", 0.625, 0.125, 0.3329], ["As", 0.875, 0.375, 0.3329], ["P", 0.625, 0.625, 0.3329], ["As", 0.875, 0.875, 0.3329], ["In", 0.004, 0.0, 0.2853], ["In", 0.246, 0.25, 0.2853], ["In", 0.004, 0.5, 0.2853], ["In", 0.246, 0.75, 0.2853], ["In", 0.504, 0.0, 0.2853], ["In", 0.746, 0.25, 0.2853], ["In", 0.504, 0.5, 0.2853], ["In", 0.746, 0.75, 0.2853], ["P", 0.125, 0.375, 0.2378], ["As", 0.375, 0.125, 0.2378], ["P", 0.125, 0.875, 0.2378], ["As", 0.375, 0.625, 0.2378], ["P", 0.625, 0.375, 0.2378], ["As", 0.875, 0.125, 0.2378], ["P", 0.625, 0.875, 0.2378], ["As", 0.875, 0.625, 0.2378], ["In", 0.004, 0.25, 0.1902], ["In", 0.246, 0.0, 0.1902], ["In", 0.004, 0.75, 0.1902], ["In", 0.246, 0.5, 0.1902], ["In", 0.504, 0.25, 0.1902], ["In", 0.746, 0.0, 0.1902], ["In", 0.504, 0.75, 0.1902], ["In", 0.746, 0.5, 0.1902], ["P", 0.125, 0.125, 0.1427], ["As", 0.375, 0.375, 0.1427], ["P", 0.125, 0.625, 0.1427], ["As", 0.375, 0.875, 0.1427], ["P", 0.625, 0.125, 0.1427], ["As", 0.875, 0.375, 0.1427], ["P", 0.625, 0.625, 0.1427], ["As", 0.875, 0.875, 0.1427], ["In", 0.0017, 0.0012, 0.0947], ["In", 0.2441, 0.2542, 0.0933], ["In", 0.0088, 0.499, 0.0944], ["In", 0.2506, 0.7413, 0.095], ["In", 0.5061, 0.998, 0.0969], ["In", 0.7556, 0.2417, 0.0958], ["In", 0.513, 0.4869, 0.096], ["In", 0.7535, 0.7477, 0.0945], ["P", 0.1274, 0.3815, 0.0416], ["As", 0.3851, 0.1293, 0.0488], ["P", 0.1257, 0.8718, 0.0502], ["As", 0.3693, 0.5965, 0.0499], ["P", 0.6436, 0.372, 0.0499], ["As", 0.8785, 0.1218, 0.0418], ["P", 0.6262, 0.8734, 0.0507], ["As", 0.8948, 0.6339, 0.0456], ["In", 0.9806, 0.2791, 0.998], ["In", 0.2762, 0.9755, 0.0112], ["In", 0.0459, 0.7393, 0.9951], ["In", 0.2473, 0.5066, 0.9875], ["In", 0.5406, 0.2305, 0.0046], ["In", 0.7379, 0.9929, 0.999], ["In", 0.5049, 0.7304, 0.0129], ["In", 0.7533, 0.5126, 0.0035], ["O", 0.7885, 0.0721, 0.5756], ["O", 0.2233, 0.9344, 0.9489], ["O", 0.8036, 0.8649, 0.9642], ["Hf", 0.1148, 0.112, 0.5739], ["O", 0.0963, 0.1389, 0.5091], ["Hf", 0.5984, 0.5429, 0.6578], ["O", 0.5854, 0.5258, 0.7263], ["O", 0.3652, 0.6053, 0.5501], ["O", 0.9895, 0.7355, 0.9328], ["Ga", 0.8821, 0.4676, 0.8352], ["Hf", 0.3969, 0.7803, 0.5622], ["O", 0.0469, 0.7537, 0.6846], ["O", 0.5583, 0.5809, 0.809], ["Ga", 0.3165, 0.6744, 0.6622], ["O", 0.5332, 0.718, 0.5915], ["Hf", 0.8945, 0.7511, 0.6596], ["O", 0.845, 0.8178, 0.8655], ["O", 0.8616, 0.3916, 0.9749], ["O", 0.3503, 0.4, 0.5106], ["O", 0.933, 0.6015, 0.6298], ["O", 0.2228, 0.8095, 0.5385], ["O", 0.6292, 0.6247, 0.9852], ["O", 0.4263, 0.1039, 0.6334], ["O", 0.757, 0.2966, 0.7521], ["O", 0.2814, 0.44, 0.5956], ["O", 0.5095, 0.2647, 0.7077], ["O", 0.7115, 0.5682, 0.6087], ["O", 0.4253, 0.8353, 0.5041], ["O", 0.9671, 0.8094, 0.604], ["Hf", 0.444, 0.6105, 0.745], ["Hf", 0.2703, 0.0401, 0.9021], ["O", 0.4649, 0.8066, 0.833], ["O", 0.2709, 0.1545, 0.5531], ["Hf", 0.1336, 0.8305, 0.5892], ["O", 0.5494, 0.2253, 0.8853], ["Hf", 0.0919, 0.1553, 0.6855], ["Ga", 0.3282, 0.9687, 0.638], ["O", 0.3868, 0.9386, 0.5858], ["O", 0.3355, 0.6299, 0.8003], ["O", 0.3239, 0.9233, 0.6914], ["O", 0.3914, 0.3842, 0.8487], ["O", 0.947, 0.1059, 0.6578], ["Hf", 0.6146, 0.3633, 0.7374], ["Hf", 0.5305, 0.9123, 0.7744], ["O", 0.1923, 0.6689, 0.9597], ["Hf", 0.7475, 0.4583, 0.5488], ["O", 0.3667, 0.1933, 0.7769], ["O", 0.5474, 0.4955, 0.9021], ["O", 0.9152, 0.0455, 0.8492], ["O", 0.1072, 0.2584, 0.853], ["O", 0.6618, 0.1092, 0.4876], ["O", 0.1893, 0.5857, 0.6723], ["O", 0.5483, 0.7471, 0.7553], ["Hf", 0.063, 0.3951, 0.7436], ["O", 0.7393, 0.1296, 0.6739], ["Hf", 0.3991, 0.3004, 0.9142], ["Ga", 0.6507, 0.6993, 0.7954], ["O", 0.926, 0.4538, 0.7807], ["Hf", 0.5573, 0.8818, 0.8756], ["Ga", 0.0823, 0.5703, 0.6311], ["O", 0.1651, 0.3348, 0.6962], ["O", 0.0723, 0.7817, 0.8503], ["O", 0.2876, 0.7738, 0.6208], ["O", 0.1522, 0.608, 0.4923], ["Hf", 0.213, 0.54, 0.5448], ["O", 0.0331, 0.9677, 0.5595], ["O", 0.1517, 0.0622, 0.7956], ["O", 0.9395, 0.375, 0.8792], ["O", 0.17, 0.5075, 0.8576], ["Ga", 0.2162, 0.1951, 0.8129], ["O", 0.7838, 0.8786, 0.6369], ["Hf", 0.9329, 0.7328, 0.8169], ["Ga", 0.6708, 0.1457, 0.9102], ["O", 0.8361, 0.0423, 0.7408], ["O", 0.2407, 0.9269, 0.8535], ["O", 0.4538, 0.6166, 0.6758], ["O", 0.2445, 0.1337, 0.7146], ["O", 0.5355, 0.0357, 0.8202], ["O", 0.4195, 0.9212, 0.9083], ["Hf", 0.9675, 0.1823, 0.8859], ["O", 0.4737, 0.3421, 0.9646], ["O", 0.6367, 0.1154, 0.9675], ["Hf", 0.5773, 0.4476, 0.844], ["O", 0.8877, 0.3058, 0.6699], ["O", 0.567, 0.3179, 0.7984], ["O", 0.9706, 0.4912, 0.7041], ["Ga", 0.9966, 0.3691, 0.5662], ["O", 0.4462, 0.6879, 0.9463], ["Hf", 0.2384, 0.9734, 0.7397], ["Hf", 0.8467, 0.1994, 0.7181], ["O", 0.0077, 0.2279, 0.737], ["O", 0.2623, 0.3992, 0.9334], ["O", 0.6817, 0.0005, 0.8849], ["Hf", 0.8376, 0.2039, 0.6201], ["Hf", 0.0762, 0.9585, 0.8368], ["O", 0.9746, 0.2184, 0.5791], ["Ga", 0.2099, 0.3484, 0.6348], ["Ga", 0.6676, 0.6899, 0.5701], ["Ga", 0.8767, 0.5793, 0.7429], ["O", 0.1313, 0.6446, 0.5841], ["O", 0.3336, 0.1617, 0.9379], ["O", 0.7972, 0.6187, 0.6927], ["O", 0.1243, 0.3909, 0.5317], ["Ga", 0.9521, 0.9382, 0.7392], ["O", 0.9504, 0.6009, 0.8581], ["O", 0.0512, 0.5086, 0.9305], ["O", 0.1576, 0.5283, 0.7619], ["O", 0.0983, 0.0589, 0.8894], ["O", 0.2611, 0.719, 0.8817], ["O", 0.2021, 0.3269, 0.7806], ["O", 0.6036, 0.959, 0.7218], ["Ga", 0.5771, 0.6209, 0.9297], ["O", 0.9105, 0.4535, 0.5268], ["O", 0.7349, 0.8186, 0.5527], ["O", 0.5182, 0.4281, 0.6259], ["O", 0.8024, 0.5827, 0.9355], ["O", 0.3509, 0.3099, 0.6604], ["O", 0.1772, 0.82, 0.771], ["O", 0.3254, 0.1629, 0.8564], ["O", 0.0463, 0.2559, 0.9368], ["Hf", 0.7425, 0.9686, 0.69], ["O", 0.3817, 0.4443, 0.7527], ["Ga", 0.7913, 0.9532, 0.8456], ["O", 0.7273, 0.3, 0.5256], ["Hf", 0.3265, 0.288, 0.7235], ["O", 0.8878, 0.8959, 0.5072], ["Hf", 0.6549, 0.1562, 0.5487], ["O", 0.0781, 0.9934, 0.7155], ["O", 0.9914, 0.6745, 0.7624], ["Hf", 0.861, 0.9159, 0.5714], ["O", 0.6961, 0.4138, 0.6775], ["O", 0.6409, 0.7518, 0.9033], ["Hf", 0.4347, 0.423, 0.5675], ["O", 0.3693, 0.8359, 0.9982], ["O", 0.7928, 0.6516, 0.7895], ["O", 0.7333, 0.6164, 0.5242], ["O", 0.8519, 0.8454, 0.7129], ["O", 0.8351, 0.3815, 0.5983], ["O", 0.3652, 0.9202, 0.7778], ["O", 0.9545, 0.8941, 0.7949], ["Hf", 0.3213, 0.7901, 0.9375], ["Hf", 0.8186, 0.7496, 0.9227], ["O", 0.47, 0.2595, 0.5748], ["O", 0.1802, 0.9821, 0.6168], ["O", 0.3105, 0.7002, 0.7219], ["O", 0.5231, 0.0566, 0.5421], ["Ga", 0.8991, 0.4671, 0.9262], ["Hf", 0.5078, 0.2498, 0.6404], ["Hf", 0.2989, 0.793, 0.82], ["Hf", 0.851, 0.4676, 0.6553], ["Hf", 0.28, 0.472, 0.8071], ["Ga", 0.4017, 0.0973, 0.5726], ["O", 0.0654, 0.4199, 0.6185], ["O", 0.6633, 0.2277, 0.6098], ["O", 0.7375, 0.4516, 0.8474], ["O", 0.1551, 0.2033, 0.6288], ["Hf", 0.1043, 0.6516, 0.8931], ["O", 0.6705, 0.8587, 0.8163], ["Hf", 0.1242, 0.3809, 0.8974], ["O", 0.8164, 0.1853, 0.9091], ["Hf", 0.1409, 0.6805, 0.7296], ["Hf", 0.4752, 0.1886, 0.8236], ["O", 0.5725, 0.4675, 0.5346]]}, "structure_after_r2scan": {"lattice_angstrom": [[12.012, 0.0, 0.0], [0.0, 12.012, 0.0], [0.0, 0.0, 31.574]], "sites_fractional": [["In", 0.0057, 0.0022, 0.4826], ["In", 0.2167, 0.2665, 0.4935], ["In", 0.0104, 0.4992, 0.4726], ["In", 0.2487, 0.7638, 0.4742], ["In", 0.5021, 0.9905, 0.4776], ["In", 0.7353, 0.2428, 0.4581], ["In", 0.475, 0.4755, 0.4726], ["In", 0.7659, 0.7695, 0.4835], ["P", 0.1281, 0.3693, 0.4271], ["As", 0.3649, 0.1322, 0.4379], ["P", 0.1234, 0.8853, 0.4291], ["As", 0.3757, 0.6298, 0.4285], ["P", 0.6125, 0.3803, 0.4218], ["As", 0.8876, 0.1213, 0.4261], ["P", 0.6304, 0.87, 0.4307], ["As", 0.8753, 0.6323, 0.4309], ["In", 0.0083, 0.2511, 0.3795], ["In", 0.2512, 0.0089, 0.3834], ["In", 0.006, 0.7521, 0.3821], ["In", 0.246, 0.5009, 0.3818], ["In", 0.4909, 0.2377, 0.3814], ["In", 0.7458, 0.9987, 0.3825], ["In", 0.5093, 0.7511, 0.3818], ["In", 0.7495, 0.5079, 0.381], ["P", 0.125, 0.125, 0.3329], ["As", 0.375, 0.375, 0.3329], ["P", 0.125, 0.625, 0.3329], ["As", 0.375, 0.875, 0.3329], ["P", 0.625, 0.125, 0.3329], ["As", 0.875, 0.375, 0.3329], ["P", 0.625, 0.625, 0.3329], ["As", 0.875, 0.875, 0.3329], ["In", 0.004, 0.0, 0.2853], ["In", 0.246, 0.25, 0.2853], ["In", 0.004, 0.5, 0.2853], ["In", 0.246, 0.75, 0.2853], ["In", 0.504, 0.0, 0.2853], ["In", 0.746, 0.25, 0.2853], ["In", 0.504, 0.5, 0.2853], ["In", 0.746, 0.75, 0.2853], ["P", 0.125, 0.375, 0.2378], ["As", 0.375, 0.125, 0.2378], ["P", 0.125, 0.875, 0.2378], ["As", 0.375, 0.625, 0.2378], ["P", 0.625, 0.375, 0.2378], ["As", 0.875, 0.125, 0.2378], ["P", 0.625, 0.875, 0.2378], ["As", 0.875, 0.625, 0.2378], ["In", 0.004, 0.25, 0.1902], ["In", 0.246, 0.0, 0.1902], ["In", 0.004, 0.75, 0.1902], ["In", 0.246, 0.5, 0.1902], ["In", 0.504, 0.25, 0.1902], ["In", 0.746, 0.0, 0.1902], ["In", 0.504, 0.75, 0.1902], ["In", 0.746, 0.5, 0.1902], ["P", 0.125, 0.125, 0.1427], ["As", 0.375, 0.375, 0.1427], ["P", 0.125, 0.625, 0.1427], ["As", 0.375, 0.875, 0.1427], ["P", 0.625, 0.125, 0.1427], ["As", 0.875, 0.375, 0.1427], ["P", 0.625, 0.625, 0.1427], ["As", 0.875, 0.875, 0.1427], ["In", 0.9982, 0.0039, 0.0944], ["In", 0.2407, 0.2573, 0.093], ["In", 0.0025, 0.504, 0.0934], ["In", 0.2482, 0.7426, 0.0949], ["In", 0.5011, 0.0036, 0.0971], ["In", 0.7527, 0.2445, 0.0947], ["In", 0.507, 0.4919, 0.0953], ["In", 0.7518, 0.7499, 0.0947], ["P", 0.1205, 0.3841, 0.0406], ["As", 0.3794, 0.1312, 0.0473], ["P", 0.1205, 0.8712, 0.0498], ["As", 0.3629, 0.5998, 0.0469], ["P", 0.638, 0.3769, 0.0491], ["As", 0.8715, 0.12, 0.0396], ["P", 0.6246, 0.8798, 0.0511], ["As", 0.8865, 0.6378, 0.0429], ["In", 0.9696, 0.2827, 0.9973], ["In", 0.2692, 0.976, 0.0107], ["In", 0.0392, 0.7438, 0.993], ["In", 0.231, 0.5126, 0.986], ["In", 0.5325, 0.2369, 0.004], ["In", 0.727, 0.9959, 0.9952], ["In", 0.5009, 0.7417, 0.0147], ["In", 0.7374, 0.521, 0.0007], ["O", 0.7792, 0.0768, 0.5731], ["O", 0.2092, 0.9444, 0.9481], ["O", 0.7766, 0.8657, 0.9573], ["Hf", 0.1003, 0.121, 0.5721], ["O", 0.0835, 0.1472, 0.5065], ["Hf", 0.5831, 0.558, 0.6565], ["O", 0.5678, 0.5396, 0.7242], ["O", 0.3497, 0.6143, 0.547], ["O", 0.9828, 0.7475, 0.9306], ["Ga", 0.8616, 0.4828, 0.8361], ["Hf", 0.3853, 0.7897, 0.5622], ["O", 0.034, 0.7621, 0.6812], ["O", 0.5398, 0.594, 0.8082], ["Ga", 0.2994, 0.6845, 0.6609], ["O", 0.5203, 0.7204, 0.5904], ["Hf", 0.8798, 0.7596, 0.6575], ["O", 0.8389, 0.8358, 0.8634], ["O", 0.8493, 0.3945, 0.9754], ["O", 0.3379, 0.4047, 0.5086], ["O", 0.9159, 0.6091, 0.6281], ["O", 0.2116, 0.8177, 0.5369], ["O", 0.6034, 0.6285, 0.981], ["O", 0.4092, 0.1173, 0.6323], ["O", 0.7349, 0.306, 0.7498], ["O", 0.2616, 0.452, 0.5936], ["O", 0.4904, 0.2784, 0.706], ["O", 0.6974, 0.5735, 0.6064], ["O", 0.4164, 0.842, 0.5034], ["O", 0.9536, 0.8175, 0.602], ["Hf", 0.4278, 0.6256, 0.7436], ["Hf", 0.2542, 0.0544, 0.9003], ["O", 0.4478, 0.8268, 0.8327], ["O", 0.2554, 0.1603, 0.5504], ["Hf", 0.1204, 0.8386, 0.5875], ["O", 0.5304, 0.2337, 0.8831], ["Hf", 0.0736, 0.169, 0.684], ["Ga", 0.3157, 0.984, 0.6364], ["O", 0.3811, 0.9481, 0.5853], ["O", 0.3167, 0.6442, 0.7986], ["O", 0.3023, 0.934, 0.6889], ["O", 0.3718, 0.3943, 0.8461], ["O", 0.9342, 0.1149, 0.6538], ["Hf", 0.5945, 0.3771, 0.7356], ["Hf", 0.5181, 0.9295, 0.7739], ["O", 0.186, 0.6765, 0.9571], ["Hf", 0.7319, 0.4626, 0.5465], ["O", 0.346, 0.2075, 0.7747], ["O", 0.5139, 0.5054, 0.9011], ["O", 0.8914, 0.0578, 0.846], ["O", 0.0881, 0.2681, 0.851], ["O", 0.6564, 0.1055, 0.4848], ["O", 0.1727, 0.5946, 0.6701], ["O", 0.5298, 0.7595, 0.7557], ["Hf", 0.0417, 0.406, 0.7438], ["O", 0.7245, 0.1363, 0.6705], ["Hf", 0.3873, 0.3144, 0.9135], ["Ga", 0.6323, 0.7144, 0.7967], ["O", 0.9063, 0.4677, 0.7812], ["Hf", 0.5357, 0.867, 0.8817], ["Ga", 0.0652, 0.5799, 0.6293], ["O", 0.1437, 0.3483, 0.6947], ["O", 0.0616, 0.7857, 0.8456], ["O", 0.2721, 0.7799, 0.6178], ["O", 0.1427, 0.6146, 0.4886], ["Hf", 0.196, 0.5513, 0.5432], ["O", 0.0195, 0.9752, 0.5561], ["O", 0.1313, 0.0737, 0.7941], ["O", 0.9224, 0.3859, 0.8779], ["O", 0.1501, 0.5174, 0.8554], ["Ga", 0.1988, 0.2058, 0.8114], ["O", 0.7679, 0.8843, 0.6341], ["Hf", 0.9163, 0.7452, 0.8144], ["Ga", 0.6484, 0.1492, 0.9085], ["O", 0.8198, 0.0512, 0.7373], ["O", 0.2197, 0.9382, 0.8518], ["O", 0.4385, 0.6312, 0.6739], ["O", 0.2273, 0.1471, 0.7118], ["O", 0.5384, 0.072, 0.8061], ["O", 0.3961, 0.9459, 0.905], ["Hf", 0.9473, 0.1913, 0.884], ["O", 0.4653, 0.3481, 0.9638], ["O", 0.6213, 0.1187, 0.9661], ["Hf", 0.557, 0.4617, 0.843], ["O", 0.8675, 0.3128, 0.6676], ["O", 0.5467, 0.3381, 0.7965], ["O", 0.9472, 0.4976, 0.7034], ["Ga", 0.9802, 0.3778, 0.5641], ["O", 0.4649, 0.7504, 0.9253], ["Hf", 0.2232, 0.9878, 0.7379], ["Hf", 0.8255, 0.2093, 0.7164], ["O", 0.9857, 0.2407, 0.7348], ["O", 0.2494, 0.4128, 0.9305], ["O", 0.6505, 0.0019, 0.8848], ["Hf", 0.8227, 0.2113, 0.6178], ["Hf", 0.0567, 0.9694, 0.8354], ["O", 0.9591, 0.227, 0.5757], ["Ga", 0.1922, 0.3603, 0.6336], ["Ga", 0.6555, 0.6945, 0.5683], ["Ga", 0.8553, 0.5908, 0.7417], ["O", 0.1112, 0.6539, 0.5814], ["O", 0.3115, 0.1797, 0.9353], ["O", 0.7775, 0.629, 0.6901], ["O", 0.1072, 0.4033, 0.5288], ["Ga", 0.9377, 0.9496, 0.737], ["O", 0.9265, 0.6172, 0.8587], ["O", 0.0391, 0.5168, 0.9298], ["O", 0.1388, 0.5402, 0.7598], ["O", 0.0764, 0.0686, 0.8879], ["O", 0.248, 0.7307, 0.88], ["O", 0.1816, 0.3394, 0.7793], ["O", 0.5884, 0.961, 0.7187], ["Ga", 0.5676, 0.6302, 0.9244], ["O", 0.8932, 0.457, 0.5234], ["O", 0.72, 0.8239, 0.55], ["O", 0.5015, 0.443, 0.6245], ["O", 0.7924, 0.5859, 0.9365], ["O", 0.3319, 0.3246, 0.659], ["O", 0.163, 0.8325, 0.7678], ["O", 0.3086, 0.1684, 0.8532], ["O", 0.0291, 0.2654, 0.9348], ["Hf", 0.7266, 0.9754, 0.6876], ["O", 0.3627, 0.4583, 0.751], ["Ga", 0.7661, 0.9646, 0.8464], ["O", 0.7131, 0.3034, 0.5223], ["Hf", 0.3067, 0.3025, 0.722], ["O", 0.8773, 0.8947, 0.5051], ["Hf", 0.6482, 0.1581, 0.5457], ["O", 0.0627, 0.0067, 0.713], ["O", 0.9717, 0.6866, 0.7589], ["Hf", 0.8472, 0.9196, 0.5694], ["O", 0.6764, 0.4234, 0.6752], ["O", 0.6508, 0.7333, 0.8913], ["Hf", 0.4171, 0.4385, 0.567], ["O", 0.3647, 0.8364, 0.9941], ["O", 0.7738, 0.6658, 0.7877], ["O", 0.7179, 0.6205, 0.5215], ["O", 0.8397, 0.8558, 0.7098], ["O", 0.819, 0.3883, 0.5962], ["O", 0.3506, 0.9352, 0.7762], ["O", 0.9418, 0.9038, 0.7919], ["Hf", 0.3077, 0.8076, 0.9343], ["Hf", 0.8124, 0.7504, 0.9178], ["O", 0.4385, 0.276, 0.5765], ["O", 0.1696, 0.9915, 0.6128], ["O", 0.2935, 0.7112, 0.7198], ["O", 0.5051, 0.0779, 0.5382], ["Ga", 0.8892, 0.4702, 0.9277], ["Hf", 0.4911, 0.2649, 0.6388], ["Hf", 0.2814, 0.8083, 0.8177], ["Hf", 0.8323, 0.4754, 0.6535], ["Hf", 0.2618, 0.4854, 0.8051], ["Ga", 0.3878, 0.1124, 0.5718], ["O", 0.0475, 0.4295, 0.6161], ["O", 0.6442, 0.2342, 0.6053], ["O", 0.7164, 0.4664, 0.8475], ["O", 0.1392, 0.2143, 0.6268], ["Hf", 0.0934, 0.661, 0.8906], ["O", 0.653, 0.8711, 0.8159], ["Hf", 0.1091, 0.3886, 0.896], ["O", 0.7941, 0.1907, 0.906], ["Hf", 0.1241, 0.692, 0.728], ["Hf", 0.4586, 0.206, 0.8204], ["O", 0.5583, 0.4708, 0.5328]]}, "definitions": "The barrier for holes is the channel's valence edge less the insulator's, and that for electrons is the insulator's conduction edge less the channel's. By our own rule, the glass's valence edge passes over one filled level for every 20 anions, which in oxides usually puts it 0.2 to 0.7 eV under the highest, and with nitrogen can put it further. Its conduction edge passes over up to as many empty levels that are spread over fewer than ten atoms.", "run_times": ["r²SCAN and HSE06 on the channel's crystal in our DFT code (8 atoms): 118 s on 16 vCPUs (AMD EPYC).", "melt, quench and vibrations of the glass with PET-MAD, 6 runs (114 atoms): 1,248 to 3,515 s each on 4 vCPUs (AMD EPYC, Intel Xeon).", "r²SCAN relaxation of the glass in our DFT code, 6 runs (114 atoms): 141 to 385 s each on 16 vCPUs (AMD EPYC).", "levels of the glass in our DFT code, once with HSE06 and twice with dielectric-dependent PBE0, 6 runs (114 atoms): 635 to 1,113 s each on 16 vCPUs (AMD EPYC, Intel Xeon).", "melt and quench of the insulator on the channel with PET-MAD, 10 runs (251 atoms): 736 to 4,495 s each on 16 vCPUs (AMD EPYC, Intel Xeon).", "r²SCAN relaxation of the stack in our DFT code, 10 runs (251 atoms): 392 to 1,135 s each on 16 vCPUs (AMD EPYC, Intel Xeon)."]}